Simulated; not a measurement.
{"formula": "C19H17ClO2", "space_group": "P-1", "property": "spin–orbit splittings at the band edges", "method": {"name": "r²SCAN with spin–orbit coupling", "program": "dft", "known_error": "In our tests on 11 semiconductors with no atom heavier than tellurium, r²SCAN's split-off energies were typically 5% under the measured ones (in Carrier and Wei, arXiv:cond-mat/0403409), while its gaps are usually too narrow, and its spin splittings have had only one test against measurement (Sakano et al., arXiv:1205.3005)."}, "notes": ["The bands, and so the gap, were made self-consistent with spin–orbit coupling, with no atom moved.", "The crystal has an inversion, which with time reversal keeps every level twofold, so no band's spins are split.", "Coordinates of k are in the reciprocal axes of the conventional cell.", "The remaining notes are on the crystal's structure and ground state.", "In a crystal of molecules, the gap in r²SCAN+rVV10 was typically 35 to 45% narrower than by G₀W₀ in our tests."], "values": {"r²SCAN_gap_without_the_coupling_eV": 2.99, "r²SCAN_gap_with_the_coupling_eV": 2.99, "valence_top_at": "zone-boundary point k = (0.5, 0, −0.5)", "conduction_bottom_at": "Γ", "valence_spin_splitting_meV": 0, "valence_spin_splitting_coefficient_α_eV_Å": 0, "conduction_spin_splitting_meV": 0, "conduction_spin_splitting_coefficient_α_eV_Å": 0}, "structure": {"cell": {"a": 6.59, "b": 10.469, "c": 10.794, "alpha": 101.64, "beta": 90.92, "gamma": 91.5}, "sites": [["C", "2i", 0.0119, 0.4984, 0.2244], ["C", "2i", 0.0121, 0.4236, 0.6568], ["C", "2i", 0.0739, 0.81, 0.9269], ["C", "2i", 0.0843, 0.2687, 0.4195], ["C", "2i", 0.1099, 0.6778, 0.9613], ["C", "2i", 0.1405, 0.5885, 0.8343], ["C", "2i", 0.1414, 0.8506, 0.2166], ["C", "2i", 0.1409, 0.9168, 0.3419], ["C", "2i", 0.1937, 0.4341, 0.5941], ["C", "2i", 0.2818, 0.8804, 0.9344], ["C", "2i", 0.2964, 0.9006, 0.4252], ["C", "2i", 0.2992, 0.7686, 0.1721], ["C", "2i", 0.3121, 0.6993, 0.036], ["C", "2i", 0.3235, 0.5978, 0.7711], ["C", "2i", 0.3482, 0.5204, 0.6522], ["C", "2i", 0.436, 0.779, 0.9539], ["C", "2i", 0.4529, 0.8172, 0.3824], ["C", "2i", 0.4544, 0.7525, 0.2567], ["C", "2i", 0.4946, 0.6883, 0.832], ["H", "2i", 0.0183, 0.3554, 0.9892], ["H", "2i", 0.0578, 0.6857, 0.5979], ["H", "2i", 0.0158, 0.8648, 0.1551], ["H", "2i", 0.0168, 0.9805, 0.3735], ["H", "2i", 0.0556, 0.1979, 0.4795], ["H", "2i", 0.1095, 0.6436, 0.3848], ["H", "2i", 0.1529, 0.5074, 0.176], ["H", "2i", 0.1463, 0.2203, 0.3301], ["H", "2i", 0.2797, 0.9597, 0.0178], ["H", "2i", 0.2963, 0.9512, 0.5232], ["H", "2i", 0.3857, 0.606, 0.0327], ["H", "2i", 0.3781, 0.3692, 0.1463], ["H", "2i", 0.4224, 0.3119, 0.7762], ["H", "2i", 0.4281, 0.1745, -0.004], ["H", "2i", 0.4276, 0.1983, 0.5525], ["H", "2i", 0.4466, 0.2551, 0.2349], ["H", "2i", 0.4898, 0.527, 0.6038], ["O", "2i", 0.085, 0.148, 0.1018], ["O", "2i", 0.2339, 0.3639, 0.4777], ["Cl", "2i", 0.3233, 0.9577, 0.8033]], "relaxed_in": "r²SCAN+rVV10", "starting_structure": "a measured one from the Crystallography Open Database"}, "ground_state": {"method": "r²SCAN+rVV10", "program": "dft", "energy_above_hull_meV_per_atom": 188, "magnetic_order": "none"}, "notes_on_the_results": {"notes": ["Without the coupling, neither edge is a threefold level that lies clear of the other bands, so no split-off energy is given.", "The remaining notes are on the crystal's structure and ground state.", "Its volume ends 5% smaller than in the measured structure from which it began. The calculation leaves out thermal and zero-point expansion."]}, "run_times": {"this_property": ["r²SCAN single point, 2 runs (78 atoms): 16 s (18 k-points) and 28 s (54 k-points) on 16 vCPUs (Intel Xeon).", "r²SCAN single point with band energies, 3 runs (78 atoms, 18 k-points): from 19 s (bands at 15 k-points) to 72 s (bands at 83 k-points) on 16 vCPUs (Intel Xeon), summing to 2.2 min.", "r²SCAN+SOC single point with band energies (78 atoms, 18 k-points, with a search for the band edges over many further k-points): 56 s on 16 vCPUs (Intel Xeon).", "Together these used 61 vCPU-minutes."]}}